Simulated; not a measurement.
{"formula": "Nb4FeP", "space_group": "P4/mcc", "property": "Bader charges", "method": {"name": "r²SCAN, with Bader's analysis of the density", "program": "our DFT code", "known_error": "In our tests on over 100 crystals, our DFT code's and VASP's mean charges of an element differed by 0.01 e in the median, and by about 0.3 e at most, in perchlorates, where our DFT code's match a calculation with all the electrons."}, "notes": ["A Bader charge is not an oxidation state: in a salt it's usually smaller, and in an alloy it also counts how the atoms share the space.", "Our own script averages the atoms' charges, and gives any maximum of the density on a bond between two like atoms of a non-metal or metalloid to those atoms.", "Electrons between the atoms, as in an electride, count as an atom's unless the density has a maximum there.", "The remaining notes are on the crystal's structure and ground state.", "r²SCAN puts the magnetic metals Cr, Fe and Co too low in energy beside many of their compounds, so one that has been made can seem unstable, most of all where that element is among its competing phases.", "r²SCAN can give a metal moments that are too large, or that the real one lacks, and can choose the wrong order."], "structure": {"cell": {"a": 6.168, "c": 4.992}, "sites": [["Nb", "8m", 0.1622, 0.3378, 0], ["Fe", "2a", 0, 0, 0.25], ["P", "2c", 0.5, 0.5, 0.25]], "relaxed_in": "r²SCAN", "starting_structure": "a calculated one from the Materials Project"}, "values": {"mean_charges_e": {"Nb": 0.62, "Fe": -1.08, "P": -1.4}, "mean_basin_volumes_Å3": {"Nb": 16.0, "Fe": 14.7, "P": 16.2}}, "ground_state": {"method": "r²SCAN", "program": "our DFT code", "energy_above_hull_meV_per_atom": 131, "magnetic_order": "ferromagnetic"}, "run_times": {"this_property": ["Our DFT code, r²SCAN single point with Bader charges (12 atoms, 448 k-points, spin-polarised): 31 s on 16 vCPUs (AMD EPYC)."]}}